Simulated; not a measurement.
{"formula": "Ni4CdP3", "space_group": "Imm2", "property": "relaxed structure and formation energy", "method": {"name": "r²SCAN", "program": "dft", "known_error": "On compounds other than oxides and halides in our tests, it missed measured formation enthalpies by 0.06 eV per atom and volumes by 1.6% on average. Its competing phases and elements may have used any of our builds. Put on one zero, their energies agreed within 0.13 meV per atom in nine of ten, but about one magnetic run in fifty ended in another state."}, "notes": ["A learned potential took the relaxation's first steps, and DFT finished it. No distortion of lower symmetry was looked for, except any that an order of spins or orbitals brings, so the crystal may be unstable against one.", "The hull is built from a list of measured and predicted phases of these elements, in the same method. Most of those were relaxed by a learned potential and then loosely by DFT, which in a few left the potential's cell as it was.", "In our tests the cohesive energies of 22 transition metals missed by 0.4 eV per atom on average, and a compound carries its elements' errors in proportion.", "The states at the Fermi level are averaged over about 0.1 eV.", "A label such as Ni1 counts that element's sites, in the structure's order.", "The formation energy is relative to ferromagnetic fcc Ni, hcp Cd and black P (measured enthalpies usually start from red P or else from white P, which lies higher).", "Our list of phases has no other structure of this formula, so none was compared."], "structure": {"cell": {"a": 3.336, "b": 10.873, "c": 5.691}, "sites": [["Ni", "4d", 0, 0.1244, 0], ["Ni", "4d", 0, 0.3374, 0.1388], ["Cd", "2a", 0, 0, 0.4157], ["P", "2b", 0, 0.5, 0.363], ["P", "4d", 0, 0.2932, 0.7529]], "relaxed_in": "r²SCAN", "before_relaxation": {"source": "a calculated one, made by putting other elements into a structure from the Materials Project or the Crystallography Open Database and relaxing it with the learned potential PET-OMat", "space_group": "Imm2", "cell": {"a": 3.346, "b": 10.994, "c": 5.703}, "sites": [["Ni", "4d", 0, 0.1237, 0], ["Ni", "4d", 0, 0.337, 0.1379], ["Cd", "2a", 0, 0, 0.4164], ["P", "2b", 0, 0.5, 0.3612], ["P", "4d", 0, 0.2932, 0.7507]]}}, "values": {"formation_energy_eV_per_atom": -0.441, "energy_above_hull_meV_per_atom": 3, "cohesive_energy_eV_per_atom": 4.17, "band_gap_eV": 0.0, "states_at_fermi_level_per_eV_per_atom": 0.41, "unenhanced_sommerfeld_coefficient_mJ_per_K2_per_mol_of_atoms": 0.97, "density_g_per_cm3": 7.08, "volume_Å3_per_atom": 12.9, "magnetic_order": "none", "dimensions_of_bonding": 3, "is_polar": true, "nearest_neighbours_Å": {"Ni–P": 2.18, "Ni–Cd": 2.73}, "neighbours": {"Ni1": "5 P (2 at 2.29, 1 at 2.31 and 2 at 2.38 Å), 4 Ni (1 at 2.45, 2 at 2.68 and 1 at 2.71 Å) and 1 Cd at 2.73 Å", "Ni2": "4 P (1 at 2.18, 1 at 2.25 and 2 at 2.28 Å), 3 Ni (1 at 2.45 and 2 at 2.68 Å) and 2 Cd at 2.74 Å", "Cd": "6 Ni (2 at 2.73 and 4 at 2.74 Å), 6 P (4 at 2.95 and 2 at 3.04 Å) and 2 Cd at 3.34 Å [2 more P at 3.56 Å]", "P1": "6 Ni (2 at 2.18 and 4 at 2.29 Å) and 2 Cd at 3.04 Å", "P2": "6 Ni at 2.25 to 2.38 Å and 2 Cd at 2.95 Å"}, "lowest_mixture_of_other_formulas": [{"formula": "Ni5P4", "space_group": "P6_3mc", "share_of_atoms": 0.75, "formation_energy_eV_per_atom": -0.504, "structure_is_from": "the Materials Project"}, {"formula": "Ni2P", "space_group": "Fm-3m", "share_of_atoms": 0.125, "formation_energy_eV_per_atom": -0.524, "structure_is_from": "Alexandria"}, {"formula": "Cd", "share_of_atoms": 0.125}], "energy_above_that_mixture_meV_per_atom": 3}, "notes_on_the_results": {"notes": ["Through its 5 P, Ni1 shares a face with 1 Ni, edges with 5 Ni and 2 Cd, and corners with 12 Ni (Ni–P–Ni 121 to 140°) and 6 Cd. Through its 4 P, Ni2 shares a face with 1 Ni, edges with 2 Ni and 3 Cd, and corners with 13 Ni (Ni–P–Ni 94 to 133°) and 2 Cd. Through its 6 P, Cd shares faces with 2 Cd, edges with 10 Ni, and corners with 16 Ni.", "The Ni₂P in the mixture lies 33 meV per atom below a measured form, which is in space group P-62m (COD 1537576).", "No lower state came from starting with parallel spins."]}, "run_times": {"relaxation_and_ground_state": ["r²SCAN single point, 5 runs (8 atoms): from 17 s (288 k-points, light settings) to 42 s (960 k-points) on 4 vCPUs (Intel Xeon), summing to 2.1 min.", "r²SCAN relaxation, 2 runs (8 atoms): 6 s (432 k-points, 5 steps) and 14 s (960 k-points, 4 steps) on 16 vCPUs.", "r²SCAN single point with band energies (8 atoms, 432 k-points, bands at 313 k-points): 24 s on 16 vCPUs (Intel Xeon).", "Together these used 20 vCPU-minutes."]}}